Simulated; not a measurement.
{"formula": "TiCr2", "space_group": "P6_3/mmc", "property": "electric field gradients and quadrupole couplings", "method": {"name": "r²SCAN", "program": "dft", "known_error": "In our tests on 74 crystals, 83 quadrupole couplings of various elements lay typically 10% from the measured ones, and within 25% four times in five, though small ones can be far off."}, "notes": ["The gradients are for atoms at rest. Vzz is the tensor's principal value of largest size. A coupling is the size of eQVzz/h, for the isotope's tabulated quadrupole moment Q (Stone, IAEA, INDC(NDS)-0833, 2021). A site's number counts its element's sites in the structure's order.", "The remaining notes are on the crystal's structure and ground state.", "A real form can lie above another if it is made at high pressure or temperature. DFT can also misrank two forms, as r²SCAN puts rutile above anatase, and hcp Co above bcc.", "r²SCAN puts the magnetic metals Cr, Fe and Co too low in energy beside many of their compounds, so one that has been made can seem unstable, most of all where that element is among its competing phases."], "caution": "Some of these results are doubtful; see the notes after them.", "structure": {"cell": {"a": 4.856, "c": 7.784}, "sites": [["Ti", "4f", "1/3", "2/3", 0.0604], ["Cr", "2a", 0, 0, 0], ["Cr", "6h", 0.8301, 0.6602, 0.25]], "relaxed_in": "r²SCAN", "starting_structure": "a measured one from the Crystallography Open Database"}, "values": {"sites": {"Ti": {"Vzz_1e21_V_per_m2": 0.69, "asymmetry": 0.0, "Vzz_axis": "along c (towards a neighbouring Ti)", "isotope": "49Ti", "quadrupole_coupling_size_MHz": 4.1, "highest_NQR_line_MHz": 0.88}, "Cr1": {"Vzz_1e21_V_per_m2": -1.18, "asymmetry": 0.0, "isotope": "53Cr", "quadrupole_coupling_size_MHz": 4.29, "highest_NQR_line_MHz": 2.14}, "Cr2": {"Vzz_1e21_V_per_m2": -0.94, "asymmetry": 0.63, "isotope": "53Cr", "quadrupole_coupling_size_MHz": 3.39, "highest_NQR_line_MHz": 1.81}}}, "ground_state": {"method": "r²SCAN", "program": "dft", "energy_above_hull_meV_per_atom": 103, "magnetic_order": "none"}, "notes_on_the_results": {"notes": ["At Cr1 and Cr2, a coarser mesh of k-points may change the gradient by up to a quarter, or by 0.04 × 10²¹ V/m² where it is small.", "The remaining notes are on the crystal's structure and ground state.", "Its volume ends 6% smaller than in the measured structure from which it began, which is beyond the usual error.", "Another structure of this formula, one from the Materials Project in space group Fd-3m, lies 21 meV per atom below the crystal."]}, "run_times": {"this_property": ["r²SCAN single point with electric field gradients (12 atoms, 1,352 k-points): 8 s on 16 vCPUs (AMD EPYC).", "r²SCAN single point with electric field gradients (12 atoms, 700 k-points): 13 s on 4 vCPUs (AMD EPYC).", "Together these used 3.0 vCPU-minutes."]}}